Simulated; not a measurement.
{"formula": "CuCl", "space_group": "F-43m", "property": "the optical frequencies, with the atoms that move in each", "method": {"name": "lattice dynamics at Γ, starting from the crystal as relaxed in MS2", "program": "VASP 6.6.1", "run_in": "MS2", "as_run": ["VASP calculated the vibrations at Γ from displacements in MS2, for the relaxed crystal."], "in_general": "The harmonic frequencies at the zone centre of the primitive cell are calculated in the ground state's own method and magnetic order, for a metal or an insulator. They leave out the longitudinal shift, anharmonicity and the rest of the zone, so they can't show that a crystal is stable. Against 15 or more crystals' measurements, r²SCAN's and HSE06's highest frequency was typically 2 or 3% off, more if soft. Our DFT code gives the force constants, or VASP the forces on displaced atoms, from which our own scripts take them. The scripts impose the crystal's symmetry and the acoustic sum rule, and find the modes."}, "notes": ["VASP calculated the vibrations at Γ from displacements in MS2, for the relaxed crystal."], "values": {"lowest_optical_vibration_at_Γ_in_cm⁻¹": 148, "highest_vibration_at_Γ_without_the_longitudinal_shift_in_cm⁻¹": 148}, "structure": {"cell": {"a": 5.367}, "sites": [["Cu", "4a", 0, 0, 0], ["Cl", "4c", 0.25, 0.25, 0.25]], "relaxed_in": "MS2", "starting_structure": "a measured one from the Crystallography Open Database"}, "notes_on_the_results": {"notes": ["Optical vibrations at Γ in cm⁻¹: 148 (×3). Its kinetic energy is 64% Cl and 36% Cu. In a polar crystal these are the transverse frequencies.", "Each element's frequency in cm⁻¹, if one of its atoms moved in every primitive cell, all in step, with the other atoms held, as a root mean square over sites and directions: Cu 89 and Cl 119. That leaves out the forces between an atom and its own copies, the nearest 3.8 Å away, so an atom that moved alone could be far faster. The root mean square of all the frequencies at Γ, with the three acoustic ones as zero, is 105 cm⁻¹."]}, "run_times": {"this_calculation": ["VASP, MS2 forces in one displaced cell for Γ phonons, 2 runs (2 atoms, 1,024 k-points): 59 to 78 s each on 16 vCPUs."]}}